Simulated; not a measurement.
{"formula": "Cr2RuN", "space_group": "R3m", "property": "plasma frequency and Fermi velocity", "method": {"name": "r²SCAN", "program": "The DFT code and BoltzTraP2 26.3.1", "known_error": "In our tests on 28 metals, its plasma frequencies missed the measured ones by 13% in the median and were mostly too high, most of all in the magnets Fe and FeSn, at 1.7 and 2.6 times the measured."}, "notes": ["BoltzTraP2 interpolated the bands from 1608 irreducible k-points. The sums over the Fermi surface are at 300 K, without spin–orbit coupling, averaged over magnetic domains. The plasma frequency is Drude's, unscreened. All electrons are taken to have one mean free path λ, which isn't calculated. Correlations that make electrons heavier are left out.", "These are the figures of the magnetic order that is given, and can change much with that order.", "The remaining notes are on the crystal's structure and ground state.", "A non-collinear magnetic order, of which none was calculated, may be lower.", "r²SCAN can give a metal moments that are too large, or that the real one lacks, and can choose the wrong order.", "r²SCAN puts the magnetic metals Cr, Fe and Co too low in energy beside many of their compounds, so this crystal's energy above the hull may be too high."], "caution": "The crystal's structure or ground state is in some doubt; see the notes after the results.", "structure": {"cell": {"a": 2.757, "c": 19.9}, "sites": [["Cr", "3a", 0, 0, 0], ["Cr", "3a", 0, 0, 0.2114], ["Ru", "3a", 0, 0, 0.4408], ["N", "3a", 0, 0, 0.6042]], "relaxed_in": "r²SCAN", "starting_structure": "a calculated one from the Alexandria database"}, "values": {"plasma_frequency_eV": 3.01, "rms_fermi_velocity_1e5_m_per_s": 2.47, "resistivity_times_mean_free_path_1e-16_ohm_m2": 14.9, "lowest_plasma_frequency_eV": 2.25, "highest_plasma_frequency_eV": 3.32, "resistivity_times_mean_free_path_along_best_axis_1e-16_ohm_m2": 12.5, "resistivity_times_mean_free_path_along_worst_axis_1e-16_ohm_m2": 24.0}, "ground_state": {"method": "r²SCAN", "program": "dft", "energy_above_hull_meV_per_atom": 138, "magnetic_order": "antiferromagnetic"}, "notes_on_the_results": {"notes": ["The plasma frequency is 3.32 eV in the ab plane and 2.25 along c, with a root mean square of 3.01. On their own k-mesh, these sums have 0.62 states per eV and atom at the Fermi level.", "The resistivity times λ is 12.5 × 10⁻¹⁶ Ω m² in the ab plane and 24.0 along c, with a harmonic mean of 14.9.", "The remaining notes are on the crystal's structure and ground state.", "In its magnetic order, a distortion strains the crystal by up to 1.3% and shifts atoms by up to 0.06 Å, which is averaged out in the structure that is given."]}, "run_times": {"this_property": ["r²SCAN single point with band energies, 6 runs (8 atoms, 3,136 k-points, spin-polarised): from 83 s to 1.9 min (both of those: bands at 320 k-points) on 16 vCPUs (Intel Xeon), summing to 10 min.", "BoltzTraP2, band interpolation and Boltzmann transport, 3 runs (8 atoms): from 6 s (14 bands, 216 irreducible k-points) to 17 s (12 bands, 1,608 irreducible k-points) on 4 vCPUs (AMD EPYC), summing to 32 s.", "Together these used 2.7 vCPU-hours."]}}